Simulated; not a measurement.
{"material": "amorphous Si₃N₄ on InGaAs₂", "family": "amorphous insulators on silicon, germanium and other cubic channels", "design": {"channel": "InGaAs2", "host": "Si", "guest": "Si", "share": 0.4, "nitrogen": 1}, "what": "one periodic stack of amorphous Si₃N₄ and InGaAs₂(001), with two interfaces", "formula": "Ga24In24As40N116Si81", "method": "A stack is periodic, with two abrupt interfaces on InGaAs₂(001), and has no native oxide, interlayer, hydrogen or fixed charge. Both of the channel's faces end in Ga and In. The insulator has just enough extra anions to take the electrons of the faces' cut bonds. The channel is an unstrained, ordered cell of eight atoms, and not a random alloy. The insulator was melted and quenched between the faces by the learned potential PET-MAD, with every mass set to 25 u, under restraints that keep the channel whole, its back bonds free of anions, the anions apart and the film unpolarised. Then r²SCAN relaxed it for up to about eight steps at one k-point, with the channel's inner planes held, and lined up the two sides by the potentials at their atoms. The insulator's edges are medians over 4 cells of the glass alone, which PET-MAD quenched and r²SCAN relaxed. They are from PBE0 with 1/ε∞ of exact exchange, in one snapshot of PET-MAD's zero-point and 300 K vibrations. The channel's edges are HSE06's at r²SCAN's lattice, with the valence edge raised as spin–orbit coupling raises r²SCAN's. The code is our DFT code, but for the channel's lattice and spin–orbit shift and the glass's ε∞, which are VASP's.", "check_against_measurements": {"summary": "This method failed its check, against internal photoemission from one group on 12 channels and photoemission from seven groups on silicon. Between channels, a change in the insulator's conduction edge over the channel's valence edge was 0.68 eV off (root mean square), where 0.5 was allowed and predicting no change gives 0.70. A change of insulator was 0.69 eV off for electrons, against 0.64, and 0.87 for holes, against 0.92. Without silica, both were about twice as far off as predicting no change. Against internal photoemission, the conduction edges of insulators other than silica lay 0.5 eV too low on silicon, on average, and 0.5 eV too high on germanium. Barriers for holes were 0.7 eV too high on average, and Al₂O₃'s and HfO₂'s on silicon 0.9 to 2.3 eV too high. Nine of the alloy channels weren't compared, SiGe among them. The channel's gap, which the barrier for electrons subtracts, is unchecked, as are the density, the permittivity and the bonds.", "properties": {}}, "caveats": ["The potential feels no long-range field, and it sets where the ions near the interface end up, and so the interface's dipole. Melting eight pairs again in r²SCAN moved their mean barriers by up to 0.7 eV, and the standard errors leave that out.", "A stack has a gap if r²SCAN gives it over 0.3 eV at its one k-point. The others are averaged in, and the mean is unsound if they are the majority.", "By our own rule, a cell is partly crystallised if its cations' strongest Bragg peak is over half a perfect crystal's. Glassy ones have 0.15 to 0.4 of it, and some lie between.", "The hybrid's gaps of these glasses can miss those of real films by about 2 eV either way. Silica's is 9.9 eV against a measured 8.9 (Afanas'ev and Stesmans, 2000)."], "this_stack": {"electron_barrier_ev": null, "hole_barrier_ev": null, "r2scan_gap_at_one_k_point_ev": 0.063}, "mean_of_all_stacks": {"electron_barrier_ev": null, "hole_barrier_ev": null, "percent_with_a_gap": 40.0}, "partly_crystallised": false, "strongest_bragg_peak_of_the_cations": 0.204, "mean_atom_of_the_channel_faces": {"bonds_to_insulator_anions": 1.5, "bonds_to_insulator_cations": 0.25, "bonds_along_the_face": 0.25, "share_with_under_four_bonds": 0.375}, "largest_force_left_ev_angstrom": 0.264, "quench_ps": 13.8, "structure_from_learned_potential": {"lattice_angstrom": [[11.782, 0.0, 0.0], [0.0, 11.782, 0.0], [0.0, 0.0, 33.697]], "sites_fractional": [["Ga", 0.0304, 0.0872, 0.4491], ["In", 0.241, 0.1724, 0.4545], ["Ga", 0.9637, 0.4734, 0.4294], ["In", 0.3383, 0.8008, 0.4362], ["Ga", 0.5272, 0.0217, 0.447], ["In", 0.7812, 0.3381, 0.4485], ["Ga", 0.4969, 0.5039, 0.42], ["In", 0.781, 0.7726, 0.4203], ["As", 0.1179, 0.3569, 0.3988], ["As", 0.4005, 0.1314, 0.3996], ["As", 0.1309, 0.8929, 0.4013], ["As", 0.3864, 0.6407, 0.3852], ["As", 0.6267, 0.3737, 0.3899], ["As", 0.8788, 0.1517, 0.4019], ["As", 0.6114, 0.8824, 0.3923], ["As", 0.8926, 0.6231, 0.3829], ["Ga", 0.0004, 0.2508, 0.3519], ["In", 0.2568, 0.0059, 0.3525], ["Ga", 0.0213, 0.7662, 0.3508], ["In", 0.2369, 0.4917, 0.3521], ["Ga", 0.5023, 0.2509, 0.3499], ["In", 0.7594, 0.0113, 0.353], ["Ga", 0.5096, 0.7586, 0.3458], ["In", 0.7486, 0.5007, 0.3453], ["As", 0.1151, 0.125, 0.3059], ["As", 0.385, 0.375, 0.3059], ["As", 0.1151, 0.625, 0.3059], ["As", 0.385, 0.875, 0.3059], ["As", 0.6151, 0.125, 0.3059], ["As", 0.885, 0.375, 0.3059], ["As", 0.6151, 0.625, 0.3059], ["As", 0.885, 0.875, 0.3059], ["Ga", 0.0, 0.0, 0.2622], ["In", 0.25, 0.25, 0.2622], ["Ga", 0.0, 0.5, 0.2622], ["In", 0.25, 0.75, 0.2622], ["Ga", 0.5, 0.0, 0.2622], ["In", 0.75, 0.25, 0.2622], ["Ga", 0.5, 0.5, 0.2622], ["In", 0.75, 0.75, 0.2622], ["As", 0.1151, 0.375, 0.2185], ["As", 0.385, 0.125, 0.2185], ["As", 0.1151, 0.875, 0.2185], ["As", 0.385, 0.625, 0.2185], ["As", 0.6151, 0.375, 0.2185], ["As", 0.885, 0.125, 0.2185], ["As", 0.6151, 0.875, 0.2185], ["As", 0.885, 0.625, 0.2185], ["Ga", 0.0, 0.25, 0.1748], ["In", 0.25, 0.0, 0.1748], ["Ga", 0.0, 0.75, 0.1748], ["In", 0.25, 0.5, 0.1748], ["Ga", 0.5, 0.25, 0.1748], ["In", 0.75, 0.0, 0.1748], ["Ga", 0.5, 0.75, 0.1748], ["In", 0.75, 0.5, 0.1748], ["As", 0.1151, 0.125, 0.1311], ["As", 0.385, 0.375, 0.1311], ["As", 0.1151, 0.625, 0.1311], ["As", 0.385, 0.875, 0.1311], ["As", 0.6151, 0.125, 0.1311], ["As", 0.885, 0.375, 0.1311], ["As", 0.6151, 0.625, 0.1311], ["As", 0.885, 0.875, 0.1311], ["Ga", 0.9993, 0.9987, 0.0878], ["In", 0.251, 0.2481, 0.0896], ["Ga", 0.9872, 0.5142, 0.087], ["In", 0.2394, 0.7621, 0.0866], ["Ga", 0.5006, 0.9976, 0.089], ["In", 0.7498, 0.252, 0.0861], ["Ga", 0.5136, 0.4942, 0.0877], ["In", 0.7505, 0.7462, 0.0823], ["As", 0.095, 0.3707, 0.0522], ["As", 0.3911, 0.1234, 0.0461], ["As", 0.0979, 0.8762, 0.0374], ["As", 0.3942, 0.6336, 0.0513], ["As", 0.6313, 0.382, 0.0384], ["As", 0.8889, 0.1232, 0.0437], ["As", 0.6029, 0.8783, 0.0404], ["As", 0.8863, 0.629, 0.0306], ["Ga", 0.0076, 0.2493, 0.0004], ["In", 0.2142, 0.045, 0.011], ["Ga", 0.9775, 0.7762, 0.9784], ["In", 0.2587, 0.4825, 0.0269], ["Ga", 0.4847, 0.2675, 0.0042], ["In", 0.7572, 0.9937, 0.0014], ["Ga", 0.4786, 0.7501, 0.9992], ["In", 0.788, 0.4686, 0.9829], ["N", 0.7165, 0.149, 0.7484], ["N", 0.3349, 0.0226, 0.6856], ["Si", 0.0827, 0.2172, 0.8534], ["Si", 0.4478, 0.7819, 0.9208], ["Si", 0.8239, 0.7116, 0.6227], ["N", 0.9192, 0.5298, 0.7106], ["N", 0.9206, 0.058, 0.5855], ["N", 0.1151, 0.6395, 0.5257], ["N", 0.5632, 0.9377, 0.8318], ["Si", 0.2985, 0.705, 0.7721], ["N", 0.3081, 0.429, 0.7792], ["Si", 0.0399, 0.9634, 0.8645], ["N", 0.8226, 0.7116, 0.8973], ["N", 0.9848, 0.3111, 0.8347], ["N", 0.1239, 0.4034, 0.714], ["Si", 0.0063, 0.1251, 0.5503], ["Si", 0.0283, 0.4714, 0.6824], ["N", 0.5173, 0.037, 0.6348], ["Si", 0.649, 0.1644, 0.9269], ["Si", 0.8452, 0.8811, 0.6665], ["N", 0.4184, 0.3398, 0.5151], ["Si", 0.9719, 0.4492, 0.8548], ["Si", 0.9818, 0.6699, 0.5009], ["N", 0.2102, 0.6659, 0.5967], ["Si", 0.6633, 0.4558, 0.8092], ["Si", 0.4113, 0.2094, 0.5353], ["Si", 0.0785, 0.343, 0.6023], ["N", 0.2519, 0.5402, 0.9452], ["Si", 0.4548, 0.0959, 0.6751], ["N", 0.2209, 0.8178, 0.7797], ["N", 0.0555, 0.2275, 0.9041], ["Si", 0.0767, 0.6042, 0.614], ["N", 0.9349, 0.6341, 0.6017], ["N", 0.03, 0.8123, 0.8569], ["Si", 0.3616, 0.5932, 0.708], ["N", 0.241, 0.892, 0.5316], ["N", 0.4364, 0.9375, 0.772], ["N", 0.252, 0.7158, 0.8898], ["N", 0.8316, 0.4437, 0.5546], ["N", 0.8285, 0.8563, 0.9591], ["N", 0.5631, 0.5133, 0.5464], ["N", 0.1016, 0.7432, 0.942], ["N", 0.1666, 0.938, 0.8923], ["N", 0.2886, 0.2388, 0.7219], ["Si", 0.1661, 0.5857, 0.4752], ["N", 0.0267, 0.8111, 0.493], ["N", 0.6043, 0.7356, 0.7889], ["N", 0.0667, 0.0789, 0.8319], ["Si", 0.4358, 0.5106, 0.5745], ["Si", 0.9928, 0.0729, 0.7015], ["N", 0.3641, 0.3707, 0.9961], ["Si", 0.6745, 0.021, 0.7245], ["Si", 0.53, 0.3265, 0.9188], ["N", 0.3093, 0.6557, 0.6676], ["Si", 0.3567, 0.2897, 0.6182], ["Si", 0.4034, 0.3112, 0.7033], ["Si", 0.2262, 0.1305, 0.5968], ["N", 0.5183, 0.1535, 0.8026], ["Si", 0.241, 0.6887, 0.9422], ["Si", 0.1613, 0.6955, 0.6933], ["N", 0.4701, 0.9629, 0.5525], ["N", 0.9271, 0.3491, 0.9664], ["Si", 0.7222, 0.7703, 0.9314], ["Si", 0.6574, 0.1793, 0.5166], ["Si", 0.8837, 0.8053, 0.8624], ["Si", 0.9238, 0.9153, 0.4996], ["Si", 0.7707, 0.7857, 0.5176], ["Si", 0.3508, 0.46, 0.496], ["Si", 0.0963, 0.079, 0.78], ["Si", 0.2303, 0.4122, 0.8217], ["Si", 0.1788, 0.2024, 0.9321], ["N", 0.482, 0.4972, 0.4729], ["Si", 0.5623, 0.5867, 0.9236], ["Si", 0.9054, 0.6752, 0.7128], ["N", 0.4619, 0.288, 0.8729], ["N", 0.4418, 0.9051, 0.4788], ["N", 0.5362, 0.4995, 0.7889], ["Si", 0.7291, 0.3718, 0.872], ["N", 0.726, 0.9702, 0.6784], ["N", 0.4038, 0.4574, 0.7102], ["Si", 0.0096, 0.3291, 0.7858], ["N", 0.9881, 0.3709, 0.6465], ["N", 0.4278, 0.2377, 0.6608], ["N", 0.2308, 0.0452, 0.7634], ["N", 0.1434, 0.0889, 0.5581], ["Si", 0.8268, 0.4432, 0.7351], ["Si", 0.1878, 0.4775, 0.7528], ["Si", 0.2947, 0.9343, 0.787], ["N", 0.6718, 0.3053, 0.9106], ["N", 0.9764, 0.0534, 0.5009], ["N", 0.436, 0.9192, 0.9018], ["N", 0.7238, 0.649, 0.5907], ["Si", 0.3411, 0.6997, 0.6197], ["Si", 0.1997, 0.5656, 0.5601], ["N", 0.5287, 0.2154, 0.9529], ["N", 0.2822, 0.1303, 0.9037], ["N", 0.9671, 0.9434, 0.6794], ["N", 0.6884, 0.5089, 0.8564], ["N", 0.0851, 0.2205, 0.7661], ["N", 0.6783, 0.9107, 0.7574], ["N", 0.5061, 0.3038, 0.7414], ["N", 0.8898, 0.3299, 0.7586], ["N", 0.6442, 0.3057, 0.4892], ["Si", 0.2528, 0.096, 0.7167], ["Si", 0.8376, 0.5771, 0.5656], ["N", 0.6256, 0.7787, 0.5287], ["N", 0.1377, 0.1722, 0.9779], ["Si", 0.5618, 0.9123, 0.5162], ["N", 0.2027, 0.266, 0.6149], ["Si", 0.8654, 0.2906, 0.6588], ["Si", 0.793, 0.1261, 0.5863], ["N", 0.8317, 0.702, 0.7543], ["Si", 0.0568, 0.8777, 0.7151], ["N", 0.2356, 0.714, 0.4735], ["N", 0.8273, 0.8585, 0.6171], ["Si", 0.5919, 0.6541, 0.5664], ["Si", 0.801, 0.9661, 0.9194], ["N", 0.06, 0.4564, 0.8963], ["N", 0.3447, 0.1136, 0.504], ["N", 0.8104, 0.8504, 0.4724], ["Si", 0.4589, 0.0253, 0.8133], ["Si", 0.4447, 0.4235, 0.7605], ["Si", 0.8434, 0.6272, 0.7997], ["N", 0.7573, 0.0845, 0.9445], ["N", 0.544, 0.0859, 0.7156], ["N", 0.7656, 0.5079, 0.7776], ["Si", 0.3023, 0.9925, 0.8843], ["N", 0.6797, 0.0373, 0.5907], ["N", 0.8624, 0.4117, 0.8888], ["N", 0.8488, 0.6576, 0.5209], ["Si", 0.1996, 0.4672, 0.9034], ["N", 0.1096, 0.4792, 0.5871], ["N", 0.2257, 0.9927, 0.6156], ["N", 0.8937, 0.9536, 0.8804], ["Si", 0.3595, 0.9717, 0.5176], ["N", 0.7077, 0.5596, 0.931], ["N", 0.3245, 0.5305, 0.5399], ["N", 0.0332, 0.7372, 0.7197], ["N", 0.181, 0.8455, 0.6874], ["N", 0.603, 0.1067, 0.8812], ["Si", 0.8522, 0.3131, 0.5668], ["Si", 0.5687, 0.2146, 0.8456], ["Si", 0.1303, 0.7943, 0.8934], ["Si", 0.7406, 0.7908, 0.7771], ["N", 0.0169, 0.9959, 0.7469], ["N", 0.2711, 0.503, 0.8602], ["N", 0.6258, 0.0405, 0.4922], ["N", 0.3767, 0.6657, 0.8141], ["N", 0.4241, 0.6741, 0.7432], ["Si", 0.6528, 0.9987, 0.6369], ["N", 0.2204, 0.2784, 0.8433], ["Si", 0.3527, 0.4313, 0.9526], ["N", 0.6794, 0.8918, 0.9051], ["Si", 0.9726, 0.3507, 0.9197], ["Si", 0.275, 0.9174, 0.6565], ["N", 0.9977, 0.2698, 0.5649], ["N", 0.2671, 0.339, 0.92], ["Si", 0.5724, 0.9607, 0.8807], ["Si", 0.7927, 0.5716, 0.8863], ["N", 0.3562, 0.7613, 0.9605], ["N", 0.4608, 0.6487, 0.5927], ["N", 0.5487, 0.1832, 0.5504], ["N", 0.4857, 0.46, 0.9324], ["Si", 0.5584, 0.8725, 0.7867], ["Si", 0.3444, 0.6338, 0.8619], ["Si", 0.3228, 0.2545, 0.8799], ["Si", 0.5528, 0.4106, 0.5075], ["N", 0.4666, 0.6577, 0.8911], ["Si", 0.5693, 0.1821, 0.7546], ["N", 0.3698, 0.1673, 0.585], ["N", 0.024, 0.5847, 0.462], ["N", 0.1225, 0.1371, 0.6936], ["Si", 0.1593, 0.9446, 0.5724], ["N", 0.4038, 0.414, 0.6072], ["Si", 0.4988, 0.6415, 0.7857], ["N", 0.1028, 0.4479, 0.7938], ["N", 0.0911, 0.5911, 0.6638], ["N", 0.3695, 0.8325, 0.6343], ["N", 0.2228, 0.6117, 0.7359], ["N", 0.8075, 0.2511, 0.6141], ["Si", 0.1633, 0.7837, 0.5101], ["Si", 0.1455, 0.2612, 0.7206], ["N", 0.3288, 0.0049, 0.8343], ["Si", 0.5174, 0.0741, 0.5831], ["N", 0.671, 0.3132, 0.8289], ["N", 0.7767, 0.3512, 0.6972], ["Si", 0.8153, 0.237, 0.7285], ["N", 0.0495, 0.8609, 0.5771], ["N", 0.8298, 0.7347, 0.6743], ["N", 0.893, 0.1729, 0.6918], ["N", 0.843, 0.8901, 0.5407], ["N", 0.5763, 0.7295, 0.9484], ["Si", 0.9189, 0.9122, 0.5825], ["N", 0.913, 0.5702, 0.839], ["N", 0.236, 0.4655, 0.4674], ["N", 0.7847, 0.1972, 0.5414], ["N", 0.8105, 0.7667, 0.8209]]}, "structure_after_r2scan": {"lattice_angstrom": [[11.782, 0.0, 0.0], [0.0, 11.782, 0.0], [0.0, 0.0, 33.697]], "sites_fractional": [["Ga", 0.0263, 0.0781, 0.4523], ["In", 0.237, 0.1626, 0.4589], ["Ga", 0.9454, 0.4632, 0.4304], ["In", 0.3212, 0.791, 0.4364], ["Ga", 0.5161, 0.0067, 0.449], ["In", 0.7733, 0.322, 0.4498], ["Ga", 0.4933, 0.4957, 0.4207], ["In", 0.7698, 0.7687, 0.4207], ["As", 0.1036, 0.3696, 0.3944], ["As", 0.3966, 0.1309, 0.4023], ["As", 0.1297, 0.8922, 0.4024], ["As", 0.3882, 0.6374, 0.3863], ["As", 0.6253, 0.3689, 0.3903], ["As", 0.8781, 0.1437, 0.4033], ["As", 0.6052, 0.8825, 0.3924], ["As", 0.8878, 0.6238, 0.3833], ["Ga", 0.9953, 0.242, 0.3516], ["In", 0.2569, 0.0067, 0.3535], ["Ga", 0.0206, 0.7648, 0.3518], ["In", 0.2426, 0.4954, 0.3515], ["Ga", 0.4997, 0.2482, 0.3505], ["In", 0.7572, 0.0093, 0.3534], ["Ga", 0.5074, 0.7564, 0.3457], ["In", 0.7457, 0.4971, 0.3456], ["As", 0.1151, 0.125, 0.3059], ["As", 0.385, 0.375, 0.3059], ["As", 0.1151, 0.625, 0.3059], ["As", 0.385, 0.875, 0.3059], ["As", 0.6151, 0.125, 0.3059], ["As", 0.885, 0.375, 0.3059], ["As", 0.6151, 0.625, 0.3059], ["As", 0.885, 0.875, 0.3059], ["Ga", 0.0, 0.0, 0.2622], ["In", 0.25, 0.25, 0.2622], ["Ga", 0.0, 0.5, 0.2622], ["In", 0.25, 0.75, 0.2622], ["Ga", 0.5, 0.0, 0.2622], ["In", 0.75, 0.25, 0.2622], ["Ga", 0.5, 0.5, 0.2622], ["In", 0.75, 0.75, 0.2622], ["As", 0.1151, 0.375, 0.2185], ["As", 0.385, 0.125, 0.2185], ["As", 0.1151, 0.875, 0.2185], ["As", 0.385, 0.625, 0.2185], ["As", 0.6151, 0.375, 0.2185], ["As", 0.885, 0.125, 0.2185], ["As", 0.6151, 0.875, 0.2185], ["As", 0.885, 0.625, 0.2185], ["Ga", 0.0, 0.25, 0.1748], ["In", 0.25, 0.0, 0.1748], ["Ga", 0.0, 0.75, 0.1748], ["In", 0.25, 0.5, 0.1748], ["Ga", 0.5, 0.25, 0.1748], ["In", 0.75, 0.0, 0.1748], ["Ga", 0.5, 0.75, 0.1748], ["In", 0.75, 0.5, 0.1748], ["As", 0.1151, 0.125, 0.1311], ["As", 0.385, 0.375, 0.1311], ["As", 0.1151, 0.625, 0.1311], ["As", 0.385, 0.875, 0.1311], ["As", 0.6151, 0.125, 0.1311], ["As", 0.885, 0.375, 0.1311], ["As", 0.6151, 0.625, 0.1311], ["As", 0.885, 0.875, 0.1311], ["Ga", 0.0008, 0.996, 0.0874], ["In", 0.2526, 0.2455, 0.0894], ["Ga", 0.989, 0.5108, 0.0872], ["In", 0.2384, 0.7621, 0.0872], ["Ga", 0.5027, 0.9948, 0.0893], ["In", 0.7512, 0.2493, 0.086], ["Ga", 0.5142, 0.4918, 0.0879], ["In", 0.7501, 0.7446, 0.0825], ["As", 0.0901, 0.362, 0.0527], ["As", 0.3882, 0.1155, 0.0469], ["As", 0.094, 0.8669, 0.0377], ["As", 0.3873, 0.6256, 0.0528], ["As", 0.6276, 0.3761, 0.0384], ["As", 0.8834, 0.1136, 0.0436], ["As", 0.596, 0.8678, 0.0412], ["As", 0.8848, 0.6223, 0.0315], ["Ga", 0.0027, 0.2386, 0.0014], ["In", 0.2139, 0.0323, 0.0112], ["Ga", 0.9662, 0.7595, 0.9771], ["In", 0.2516, 0.4757, 0.0269], ["Ga", 0.4794, 0.258, 0.0053], ["In", 0.7534, 0.9754, 0.0025], ["Ga", 0.4683, 0.7354, 1.0], ["In", 0.7846, 0.4605, 0.9844], ["N", 0.7057, 0.13, 0.7499], ["N", 0.327, 0.9989, 0.6878], ["Si", 0.0745, 0.2014, 0.8548], ["Si", 0.4349, 0.7674, 0.9228], ["Si", 0.8115, 0.6909, 0.623], ["N", 0.9111, 0.5089, 0.7123], ["N", 0.9091, 0.0384, 0.5877], ["N", 0.1077, 0.6146, 0.5258], ["N", 0.5508, 0.9195, 0.8336], ["Si", 0.2898, 0.6886, 0.773], ["N", 0.2987, 0.4127, 0.78], ["Si", 0.0309, 0.9484, 0.8657], ["N", 0.8246, 0.6961, 0.8971], ["N", 0.9764, 0.2944, 0.8359], ["N", 0.1152, 0.3847, 0.7154], ["Si", 0.9993, 0.1027, 0.5529], ["Si", 0.0196, 0.4509, 0.6834], ["N", 0.5091, 0.0023, 0.6362], ["Si", 0.642, 0.1466, 0.9282], ["Si", 0.8312, 0.8594, 0.6687], ["N", 0.4075, 0.3137, 0.5147], ["Si", 0.9654, 0.4326, 0.8551], ["Si", 0.9744, 0.6517, 0.5015], ["N", 0.2032, 0.6416, 0.597], ["Si", 0.6531, 0.4373, 0.8105], ["Si", 0.4035, 0.1847, 0.5367], ["Si", 0.0716, 0.3192, 0.6042], ["N", 0.2436, 0.5249, 0.9465], ["Si", 0.4484, 0.0705, 0.6754], ["N", 0.2101, 0.7989, 0.7818], ["N", 0.047, 0.2131, 0.9059], ["Si", 0.0674, 0.5834, 0.6151], ["N", 0.925, 0.6142, 0.6032], ["N", 0.0241, 0.7986, 0.8563], ["Si", 0.3542, 0.5783, 0.7089], ["N", 0.2324, 0.864, 0.5351], ["N", 0.425, 0.9185, 0.7739], ["N", 0.2414, 0.6995, 0.8906], ["N", 0.8293, 0.424, 0.5544], ["N", 0.8182, 0.8343, 0.9602], ["N", 0.5545, 0.4893, 0.5458], ["N", 0.0907, 0.7269, 0.9421], ["N", 0.1561, 0.9232, 0.8946], ["N", 0.2799, 0.2196, 0.7217], ["Si", 0.1571, 0.5643, 0.475], ["N", 0.0231, 0.7923, 0.4966], ["N", 0.5941, 0.7184, 0.7917], ["N", 0.0577, 0.0635, 0.8335], ["Si", 0.4275, 0.4855, 0.5737], ["Si", 0.9812, 0.0528, 0.7024], ["N", 0.3592, 0.3621, 0.998], ["Si", 0.6636, 0.0019, 0.7255], ["Si", 0.5243, 0.3105, 0.9199], ["N", 0.3082, 0.6558, 0.6684], ["Si", 0.3503, 0.2669, 0.6189], ["Si", 0.396, 0.2909, 0.7032], ["Si", 0.2223, 0.1029, 0.5996], ["N", 0.5074, 0.1352, 0.804], ["Si", 0.2301, 0.6732, 0.9427], ["Si", 0.1415, 0.6776, 0.6966], ["N", 0.4634, 0.9387, 0.5541], ["N", 0.9218, 0.3403, 0.9678], ["Si", 0.7153, 0.7384, 0.9316], ["Si", 0.6495, 0.1575, 0.5173], ["Si", 0.8781, 0.7894, 0.8619], ["Si", 0.9195, 0.8963, 0.5016], ["Si", 0.7645, 0.7663, 0.5184], ["Si", 0.3396, 0.4343, 0.4956], ["Si", 0.0859, 0.0621, 0.781], ["Si", 0.2221, 0.3956, 0.8226], ["Si", 0.1708, 0.1884, 0.9334], ["N", 0.4695, 0.4708, 0.4725], ["Si", 0.5497, 0.575, 0.9245], ["Si", 0.8917, 0.6531, 0.7137], ["N", 0.455, 0.27, 0.8747], ["N", 0.4316, 0.8855, 0.4803], ["N", 0.526, 0.4812, 0.79], ["Si", 0.7219, 0.355, 0.873], ["N", 0.715, 0.9479, 0.6806], ["N", 0.3942, 0.4402, 0.7104], ["Si", 0.9998, 0.3106, 0.7866], ["N", 0.9801, 0.3496, 0.6483], ["N", 0.4232, 0.214, 0.6615], ["N", 0.2204, 0.0277, 0.7648], ["N", 0.1334, 0.0603, 0.5632], ["Si", 0.8166, 0.4228, 0.7361], ["Si", 0.1781, 0.4596, 0.7537], ["Si", 0.2831, 0.9165, 0.788], ["N", 0.667, 0.289, 0.9124], ["N", 0.971, 0.0348, 0.5036], ["N", 0.4259, 0.9047, 0.9041], ["N", 0.7144, 0.6261, 0.5908], ["Si", 0.3341, 0.6699, 0.6165], ["Si", 0.1896, 0.5394, 0.5603], ["N", 0.5239, 0.2012, 0.9548], ["N", 0.2736, 0.115, 0.9056], ["N", 0.9533, 0.9211, 0.6819], ["N", 0.6798, 0.4919, 0.8581], ["N", 0.0772, 0.2036, 0.7675], ["N", 0.6673, 0.8931, 0.7594], ["N", 0.4958, 0.2855, 0.7424], ["N", 0.8792, 0.31, 0.7601], ["N", 0.6359, 0.2831, 0.4896], ["Si", 0.2438, 0.076, 0.7175], ["Si", 0.831, 0.5569, 0.5658], ["N", 0.6191, 0.7572, 0.5292], ["N", 0.1335, 0.1617, 0.98], ["Si", 0.5528, 0.8916, 0.5164], ["N", 0.1965, 0.2408, 0.6168], ["Si", 0.855, 0.2713, 0.6595], ["Si", 0.7824, 0.1092, 0.5874], ["N", 0.8144, 0.6803, 0.7542], ["Si", 0.042, 0.8581, 0.7179], ["N", 0.2324, 0.6895, 0.474], ["N", 0.8051, 0.8416, 0.6191], ["Si", 0.5852, 0.6308, 0.5642], ["Si", 0.7886, 0.9421, 0.92], ["N", 0.053, 0.4416, 0.8971], ["N", 0.3322, 0.0887, 0.5073], ["N", 0.8073, 0.833, 0.4744], ["Si", 0.447, 0.0072, 0.8149], ["Si", 0.4348, 0.4062, 0.7607], ["Si", 0.8328, 0.6086, 0.7997], ["N", 0.7468, 0.0616, 0.9457], ["N", 0.5328, 0.0653, 0.7173], ["N", 0.757, 0.4874, 0.7793], ["Si", 0.2924, 0.9767, 0.886], ["N", 0.6689, 0.0226, 0.5923], ["N", 0.8549, 0.3966, 0.8899], ["N", 0.8419, 0.6386, 0.5217], ["Si", 0.1926, 0.4519, 0.9042], ["N", 0.1019, 0.4566, 0.5896], ["N", 0.2305, 0.9606, 0.6176], ["N", 0.8857, 0.9349, 0.882], ["Si", 0.3496, 0.9471, 0.5201], ["N", 0.7011, 0.5675, 0.9312], ["N", 0.3138, 0.5026, 0.5401], ["N", 0.0177, 0.717, 0.7231], ["N", 0.1674, 0.8249, 0.6912], ["N", 0.5958, 0.088, 0.8828], ["Si", 0.8468, 0.2936, 0.5672], ["Si", 0.5603, 0.1949, 0.8467], ["Si", 0.1209, 0.7796, 0.8936], ["Si", 0.7293, 0.7728, 0.7778], ["N", 0.0048, 0.9782, 0.7488], ["N", 0.2638, 0.4866, 0.8612], ["N", 0.6179, 0.0188, 0.4938], ["N", 0.3671, 0.6495, 0.8151], ["N", 0.4157, 0.657, 0.7445], ["Si", 0.648, 0.9648, 0.6365], ["N", 0.2119, 0.2635, 0.8452], ["Si", 0.346, 0.4168, 0.9536], ["N", 0.6692, 0.8658, 0.9058], ["Si", 0.9653, 0.3375, 0.9208], ["Si", 0.2659, 0.8905, 0.6609], ["N", 0.9921, 0.2471, 0.567], ["N", 0.2605, 0.324, 0.9215], ["Si", 0.5635, 0.9412, 0.8823], ["Si", 0.791, 0.5592, 0.884], ["N", 0.3421, 0.7467, 0.9623], ["N", 0.453, 0.6274, 0.5908], ["N", 0.5408, 0.1613, 0.5513], ["N", 0.4807, 0.4445, 0.9336], ["Si", 0.5475, 0.8552, 0.7884], ["Si", 0.3344, 0.6185, 0.8626], ["Si", 0.3152, 0.2382, 0.8811], ["Si", 0.542, 0.3853, 0.5067], ["N", 0.454, 0.6436, 0.8927], ["Si", 0.5583, 0.1628, 0.7554], ["N", 0.3645, 0.1433, 0.587], ["N", 0.0152, 0.5705, 0.4618], ["N", 0.1117, 0.1164, 0.6954], ["Si", 0.1505, 0.9163, 0.5762], ["N", 0.3948, 0.3941, 0.6086], ["Si", 0.4897, 0.6238, 0.7872], ["N", 0.0933, 0.4311, 0.7953], ["N", 0.0843, 0.5721, 0.6652], ["N", 0.3558, 0.7745, 0.6509], ["N", 0.2144, 0.5945, 0.7361], ["N", 0.7995, 0.2339, 0.6147], ["Si", 0.1599, 0.7585, 0.5105], ["Si", 0.1366, 0.2417, 0.7214], ["N", 0.3173, 0.9866, 0.836], ["Si", 0.5124, 0.051, 0.5846], ["N", 0.6615, 0.2954, 0.8307], ["N", 0.7663, 0.3315, 0.6984], ["Si", 0.8047, 0.2172, 0.7295], ["N", 0.0374, 0.8399, 0.5867], ["N", 0.8207, 0.7121, 0.6745], ["N", 0.8823, 0.1535, 0.6929], ["N", 0.8397, 0.8666, 0.5431], ["N", 0.5607, 0.7143, 0.9511], ["Si", 0.9066, 0.8937, 0.5859], ["N", 0.9018, 0.5522, 0.8396], ["N", 0.222, 0.4401, 0.468], ["N", 0.7763, 0.1794, 0.5424], ["N", 0.8043, 0.7493, 0.8207]]}, "definitions": "The barrier for holes is the channel's valence edge less the insulator's, and that for electrons is the insulator's conduction edge less the channel's. By our own rule, the glass's valence edge passes over one filled level for every 20 anions, which in oxides usually puts it 0.2 to 0.7 eV under the highest, and with nitrogen can put it further. Its conduction edge passes over up to as many empty levels that are spread over fewer than ten atoms.", "notes_on_the_results": {"why_null": "Most of this design's stacks have no gap, so charge can cross their interfaces and pin the line-up. The mean barriers are left null, as are those of each stack with no gap."}, "run_times": ["r²SCAN and HSE06 on the channel's crystal in our DFT code (8 atoms): 279 s on 16 vCPUs (AMD EPYC).", "melt, quench and vibrations of the glass with PET-MAD, 6 runs (133 atoms): 1,193 to 2,616 s each on 4 vCPUs (AMD EPYC, Intel Xeon).", "r²SCAN relaxation of the glass in our DFT code, 4 runs (133 atoms): 79 to 290 s each on 16 vCPUs (AMD EPYC, Intel Xeon).", "levels of the glass in our DFT code, once with HSE06 and twice with dielectric-dependent PBE0, 4 runs (133 atoms): 159 to 554 s each on 16 vCPUs (AMD EPYC).", "r²SCAN relaxation of the glass in our DFT code, with no result, 2 runs: 426 to 489 s each on 16 vCPUs (AMD EPYC, Intel Xeon).", "melt and quench of the insulator on the channel with PET-MAD, 10 runs (285 atoms): 1,355 to 1,627 s each on 16 vCPUs (AMD EPYC).", "r²SCAN relaxation of the stack in our DFT code, 10 runs (285 atoms): 301 to 610 s each on 16 vCPUs (AMD EPYC, Intel Xeon)."]}